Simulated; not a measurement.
{"formula": "LiTiS2", "space_group": "P-3m1", "property": "phonon-limited electrical resistivity", "method": {"name": "An attempt at harmonic phonons and their coupling to each spin's electrons by linear response in PBEsol, without spin–orbit coupling", "program": "dft", "known_error": "It leaves out magnons and disorder of the spins, and in our tests it gave 0.24 to 0.79 times the measured resistivities of seven magnets that are ordered at 300 K, and Fe's current a polarisation of 21%, against 77% measured in a film (arXiv:2412.20531)."}, "notes": ["It's in PBEsol since we don't run r²SCAN's linear response on magnets.", "The remaining notes are on the crystal's structure and ground state.", "Without a U, r²SCAN can turn an insulating sulfide or selenide with moments into a metal, as r²SCAN did GaV₄S₈ in our tests, though most such metals had no gap in HSE06 either.", "r²SCAN can give a metal moments that are too large, or that the real one lacks, and can choose the wrong order."], "caution": "The crystal's structure or ground state is in some doubt; see the notes after the results.", "values": {"resistivity_300K_microohm_cm": null}, "structure": {"cell": {"a": 3.479, "c": 6.158}, "sites": [["Li", "1a", 0, 0, 0], ["Ti", "1b", 0, 0, 0.5], ["S", "2d", "1/3", "2/3", 0.2647]], "relaxed_in": "r²SCAN", "starting_structure": "a measured one from the Crystallography Open Database"}, "ground_state": {"method": "r²SCAN", "program": "dft", "energy_above_hull_meV_per_atom": 0, "magnetic_order": "ferromagnetic", "kind_of_order_is_decided_in_this_method": false}, "notes_on_the_results": {"notes": ["No value is given. PBEsol loses its moments, so the response would be of another state than the ground state's. Either state may be the real one.", "The remaining notes are on the crystal's structure and ground state.", "The magnetic order is undecided, since the lowest states are too close to rank with confidence."]}, "run_times": {"this_property": ["PBEsol single point (4 atoms, 196 k-points, spin-polarised): 5 s on 4 vCPUs (Intel Xeon).", "PBEsol relaxation (4 atoms, 648 k-points, spin-polarised, 7 steps): 13 s on 4 vCPUs (Intel Xeon).", "PBEsol relaxation, 2 runs (4 atoms, 4,400 k-points): 8 s (spin-polarised, 2 steps) and 9 s (5 steps) on 16 vCPUs (AMD EPYC).", "Together these used 5.7 vCPU-minutes."]}}